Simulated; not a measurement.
{"formula": "Y2ScIn2", "space_group": "Immm", "property": "plasma frequency and Fermi velocity", "method": {"name": "r²SCAN", "program": "The DFT code and BoltzTraP2 26.3.1", "known_error": "In our tests on 28 metals, its plasma frequencies missed the measured ones by 13% in the median and were mostly too high, most of all in the magnets Fe and FeSn, at 1.7 and 2.6 times the measured."}, "notes": ["BoltzTraP2 interpolated the bands from 4426 irreducible k-points. The sums over the Fermi surface are at 300 K, without spin–orbit coupling. The plasma frequency is Drude's, unscreened. All electrons are taken to have one mean free path λ, which isn't calculated. Correlations that make electrons heavier are left out.", "These are the figures of the magnetic order that is given, and can change much with that order.", "The remaining notes are on the crystal's structure and ground state.", "r²SCAN can give a metal moments that are too large, or that the real one lacks, and can choose the wrong order."], "structure": {"cell": {"a": 4.576, "b": 6.542, "c": 9.25}, "sites": [["Y", "4i", 0, 0, 0.3021], ["Sc", "2b", 0, 0.5, 0.5], ["In", "4g", 0, 0.2768, 0]], "relaxed_in": "r²SCAN", "starting_structure": "a calculated one from the Alexandria database"}, "values": {"plasma_frequency_eV": 2.9, "rms_fermi_velocity_1e5_m_per_s": 4.0, "resistivity_times_mean_free_path_1e-16_ohm_m2": 25.3, "lowest_plasma_frequency_eV": 1.91, "highest_plasma_frequency_eV": 3.97, "resistivity_times_mean_free_path_along_best_axis_1e-16_ohm_m2": 15.1, "resistivity_times_mean_free_path_along_worst_axis_1e-16_ohm_m2": 47.9, "spin_polarisation_of_current_percent": 37}, "ground_state": {"method": "r²SCAN", "program": "dft", "energy_above_hull_meV_per_atom": 57, "magnetic_order": "ferromagnetic"}, "notes_on_the_results": {"notes": ["The plasma frequency is 3.97 eV along b, 2.41 along a and 1.91 along c, with a root mean square of 2.90.", "The resistivity times λ is 15.1 × 10⁻¹⁶ Ω m² along b, 31.7 along a and 47.9 along c, with a harmonic mean of 25.3.", "The mean plasma frequency is 2.40 eV for the majority spin and 1.62 eV for the minority spin, which add in squares. In these sums the two spins have 0.42 and 0.13 states per eV and atom, with root-mean-square velocities of 3.80 and 4.61 × 10⁵ m/s. With one relaxation time, the current's spin polarisation is 37%, in favour of the majority spin."]}, "run_times": {"this_property": ["r²SCAN single point with band energies, 11 runs (5 atoms, 648 k-points, spin-polarised): from 9 s (bands at 102 k-points) to 58 s (bands at 320 k-points) on 16 vCPUs, summing to 4.5 min.", "BoltzTraP2, band interpolation and Boltzmann transport, 4 runs (5 atoms, 10 bands): from 5 s (102 irreducible k-points) to 28 s (1,586 irreducible k-points) on 4 vCPUs (Intel Xeon), summing to 53 s.", "BoltzTraP2, band interpolation and Boltzmann transport (5 atoms, 10 bands, 4,426 irreducible k-points): 62 s on 32 vCPUs (Intel Xeon).", "Together these used 1.8 vCPU-hours."]}}